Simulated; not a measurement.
{"formula": "KTaO3", "space_group": "Pm-3m", "property": "sound speeds, the Debye temperature, and rough estimates of the thermal conductivity", "method": {"name": "Christoffel's equation for sound, starting from the crystal as relaxed in rVV10", "program": "VASP 6.6.1", "run_in": "rVV10", "by_quantity": ["Debye temperature, longitudinal speed of sound, transverse speed of sound: rVV10, from the elastic constants"], "in_general": "The elastic constants, from strained cells in the ground state's own method, give the speeds and the Debye temperature. Cahill's model gives the conductivity of a glass, and Slack's formula a rough one for the crystal, with no scattering calculated and the anharmonicity guessed from Poisson's ratio. In our test on 51 measured crystals, with r²SCAN's elastic constants, Slack's was typically off by a factor of 2.6, either way. The ground state's own program gives the stresses. Our own scripts fit the elastic constants to them, and apply the published formulas."}, "structure": {"cell": {"a": 4.036}, "sites": [["K", "1a", 0, 0, 0], ["Ta", "1b", 0.5, 0.5, 0.5], ["O", "3c", 0, 0.5, 0.5]], "relaxed_in": "rVV10", "starting_structure": "a measured one from the Crystallography Open Database"}, "values": {"longitudinal_sound_speed_of_a_polycrystal_in_km/s": 7.22, "shear_sound_speed_of_a_polycrystal_in_km/s": 4.24, "Debye_mean_of_the_sound_speeds_in_km/s": 4.66, "highest_sound_speed_in_any_direction_in_km/s": 7.86, "lowest_sound_speed_in_any_direction_in_km/s": 3.78, "acoustic_impedance_of_a_polycrystal_in_MRayl": 48.8, "Debye_temperature_from_the_elastic_constants_in_K": 588, "least_lattice_thermal_conductivity_at_300_K_by_Cahill's_model_in_W/(m_K)": 1.26, "lattice_thermal_conductivity_at_300_K_by_Slack's_formula_in_W/(m_K)": 45.8}, "notes_on_the_results": {"notes": ["Sound, from the elastic constants by VASP's rVV10: in a polycrystal 7.22 km/s lengthwise and 4.24 in shear, from a bulk modulus of 190 GPa, a shear modulus of 122 GPa and a density of 6.77 g/cm³. Its acoustic impedance is 48.8 MRayl.", "The three waves' speeds in km/s are 7.86, 3.78 and 3.78 along a. Over all directions they range from 3.78 to 7.86.", "Debye temperature: 588 K, from a mean speed of 4.66 km/s, which is over the single crystal's directions and weights the slowest waves most.", "Cahill's model gives 1.26 W/(m K) at 300 K for the conductivity that its lattice would have as a glass, which is roughly the least that it could have.", "Slack's formula gives 46 W/(m K) at 300 K, for 5 atoms in the primitive cell and a Grüneisen parameter of 1.44, which is only guessed from Poisson's ratio, 0.24. No scattering of phonons was calculated."]}, "run_times": {"this_calculation": ["The learned potential PET-OMat, finite-difference Hessian to precondition DFT's relaxation, 2 runs (5 atoms): 1 s each on 4 vCPUs (AMD EPYC).", "VASP, rVV10 relaxation in a fixed cell for the elastic constants, 2 runs (5 atoms, 7×7×7 k-mesh, 1 step): 28 s each on 16 vCPUs (AMD EPYC).", "Together these used 15 vCPU-minutes."]}}